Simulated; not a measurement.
{"formula": "SrAu4In", "space_group": "F-43m", "property": "Bader charges", "method": {"name": "r²SCAN, with Bader's analysis of the density", "program": "our DFT code", "known_error": "In our tests on over 100 crystals, our DFT code's and VASP's mean charges of an element differed by 0.01 e in the median, and by about 0.3 e at most, in perchlorates, where our DFT code's match a calculation with all the electrons."}, "notes": ["A Bader charge is not an oxidation state: in a salt it's usually smaller, and in an alloy it also counts how the atoms share the space.", "Our own script averages the atoms' charges, and gives any maximum of the density on a bond between two like atoms of a non-metal or metalloid to those atoms.", "Electrons between the atoms, as in an electride, count as an atom's unless the density has a maximum there.", "The values leave out spin–orbit coupling."], "structure": {"cell": {"a": 7.999}, "sites": [["Sr", "4a", 0, 0, 0], ["Au", "16e", 0.6246, 0.6246, 0.6246], ["In", "4c", 0.25, 0.25, 0.25]], "relaxed_in": "r²SCAN", "starting_structure": "a calculated one from the Alexandria database"}, "values": {"mean_charges_e": {"Sr": 1.42, "Au": -0.44, "In": 0.34}, "mean_basin_volumes_Å3": {"Sr": 17.4, "Au": 21.8, "In": 23.2}}, "ground_state": {"method": "r²SCAN", "program": "our DFT code", "energy_above_hull_meV_per_atom": 91, "magnetic_order": "none"}, "run_times": {"this_property": ["Our DFT code, r²SCAN single point with Bader charges (6 atoms, 9×9×9 k-mesh): 12 s on 4 vCPUs (AMD EPYC)."]}}